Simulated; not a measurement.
{"formula": "ZnPuF5", "space_group": "C2/c", "property": "electric field gradients and quadrupole couplings", "method": {"name": "r²SCAN+U (U = 1 eV on Pu)", "program": "dft", "known_error": "In our tests on 74 crystals, none a known magnet or with a U, 83 quadrupole couplings lay typically 10% from the measured ones, but small ones can be far off, and in four salts with nearly degenerate d orbitals Fe's Mössbauer splittings were mostly 1.6 to 3 times too large."}, "notes": ["The gradients are for atoms at rest. Vzz is the tensor's principal value of largest size. A coupling is the size of eQVzz/h, for the isotope's tabulated quadrupole moment Q (Stone, IAEA, INDC(NDS)-0833, 2021). A site's number counts its element's sites in the structure's order.", "Spin–orbit coupling is left out, which can move the gradients at and beside Pu. In our tests it moved some heavy elements' by next to nothing, and Bi's in Bi₂Se₃ by over half.", "The gradients are those of the magnetic state, whose order, uneven filling of the orbitals or slight distortion can give a site a gradient or an asymmetry that the structure's symmetry forbids. Where it makes a site's atoms differ, the largest is given. An NQR line leaves out the hyperfine field of that order, which would split it.", "The remaining notes are on the crystal's structure and ground state.", "With spin–orbit coupling a gap in r²SCAN+U is usually too narrow, so it needn't be nearer the real one than the gap without.", "r²SCAN+U can choose the wrong magnetic order, or give one to a crystal that really has none."], "caution": "Some of these results are doubtful; see the notes after them.", "values": {"sites": {"Zn": {"Vzz_1e21_V_per_m2": -4.24, "asymmetry": 0.8, "Vzz_axis": "towards a neighbouring F", "isotope": "67Zn", "quadrupole_coupling_size_MHz": 12.5, "highest_NQR_line_MHz": 3.42}, "Pu": {"Vzz_1e21_V_per_m2": null}, "F1": {"Vzz_1e21_V_per_m2": -6.41, "asymmetry": 0.83}, "F2": {"Vzz_1e21_V_per_m2": -4.59, "asymmetry": 0.75}, "F3": {"Vzz_1e21_V_per_m2": 8.18, "asymmetry": 0.04}}}, "structure": {"cell": {"a": 9.261, "b": 6.7, "c": 7.883, "beta": 115.42}, "sites": [["Zn", "4a", 0, 0, 0], ["Pu", "4e", 0, 0.4481, 0.25], ["F", "4e", 0, 0.09, 0.25], ["F", "8f", 0.0151, 0.3061, 0.9733], ["F", "8f", 0.2329, 0.0281, 0.6225]], "relaxed_in": "r²SCAN+U (U = 1 eV on Pu)", "starting_structure": "a calculated one from the Alexandria database"}, "ground_state": {"method": "r²SCAN+U", "program": "dft", "energy_above_hull_meV_per_atom": 98, "magnetic_order": "antiferromagnetic", "kind_of_order_is_decided_in_this_method": false}, "notes_on_the_results": {"notes": ["In 10²¹ V/m², Vzz comes out as −27.3 (asymmetry 0.40) at Pu. That isn't given as a value, since the f shell may be partly filled, and this calculation can't be relied on for which of its orbitals are filled.", "Where the asymmetry is near 1, Vzz's sign and axis say little.", "The remaining notes are on the crystal's structure and ground state.", "The ground state's moments on plutonium are the spins alone, without the orbital moments that spin–orbit coupling brings. The real moments on plutonium, and their order, may be quite different, or they may vanish.", "The magnetic order is undecided, since the lowest states are too close to rank with confidence.", "The gap depends on the order: in r²SCAN+U and on the same k-points, another state, with a net moment of 5.0 μB per formula unit, has a gap that is 0.10 eV narrower.", "The electrons with a U may settle in several states, and this is the lowest that a search found in this cell."]}, "run_times": {"this_property": ["r²SCAN+U single point with electric field gradients (14 atoms, 196 k-points, spin-polarised): 53 s on 16 vCPUs (Intel Xeon)."]}}